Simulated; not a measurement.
{"formula": "MgZn3F8", "space_group": "Cm", "property": "surface energy and band edges", "of": {"face": "(0 1 0)", "termination": "MgZn3F8, with MgZn3F8 at 1.95 Å beneath it as cut"}, "method": {"name": "r²SCAN on a slab, with HSE06 for the band edges that are marked so", "program": "dft", "known_error": "In our tests on ten faces, ionisation energies were on average 0.4 eV off in HSE06 and 0.8 in r²SCAN, and up to 1.1 and 1.7 too low (MgO), and seven faces' affinities 0.3 and 0.4 eV off on average, and up to 0.9 and 1.2; the surface energy is untested."}, "notes": ["The cut breaks 7.4 Zn–F (2.02 to 2.03 Å) and 2.5 Mg–F (2.00 Å) bonds per nm², for the two new faces together.", "The slab is bare and stoichiometric. A learned potential (PET-OMat) chose its cut and starting positions, from which r²SCAN relaxed it, with its middle held. A reconstruction may have been missed.", "The remaining notes are on the crystal's structure and ground state.", "The gap of a halide in r²SCAN is typically 25 to 35% too narrow, by our tests."], "caution": "Some of these results are doubtful; see the notes after them.", "values": {"surface_energy_J_per_m2": 0.45, "ionisation_energy_eV": 8.01, "electron_affinity_eV": 3.23, "ionisation_energy_hse06_eV": 9.34, "electron_affinity_hse06_eV": 2.78, "gap_at_face_eV": 4.78, "tensile_surface_stress_averaged_over_directions_N_per_m": 0.9, "outer_atoms_move_out_from_slab_middle_A": {"Mg": -0.1, "Zn": -0.05, "F": {"least": -0.12, "greatest": 0.39}}}, "structure": {"cell": {"a": 12.755, "b": 3.901, "c": 6.671, "beta": 106.92}, "sites": [["Mg", "2a", 0, 0, 0], ["Zn", "2a", 0.1008, 0, 0.5893], ["Zn", "2a", 0.2994, 0, 0.0063], ["Zn", "2a", 0.3992, 0, 0.5939], ["F", "2a", 0.0616, 0, 0.2927], ["F", "2a", 0.1359, 0, 0.9172], ["F", "2a", 0.2637, 0, 0.6822], ["F", "2a", 0.3294, 0, 0.3028], ["F", "2a", 0.468, 0, 0.9502], ["F", "2a", 0.5605, 0, 0.5982], ["F", "2a", 0.8415, 0, 0.0003], ["F", "2a", 0.9359, 0, 0.6655]], "relaxed_in": "r²SCAN", "starting_structure": "a calculated one from the Alexandria database", "slab": {"atoms": 108, "thickness_A": 17.6, "surface_cell": {"a": 6.67, "b": 12.56, "gamma": 76.4}}}, "ground_state": {"method": "r²SCAN", "program": "dft", "energy_above_hull_meV_per_atom": 68, "magnetic_order": "none"}, "notes_on_the_results": {"notes": ["The surface stress isn't converged with thickness: a thinner slab gives 0.7 N/m."]}, "run_times": {"this_property": ["The learned potential PET-OMat, first guess at the structure, which DFT may not use (12 atoms): 10 s on 4 vCPUs (AMD EPYC).", "The learned potential PET-OMat, screening and relaxations of candidate slabs, 4 runs (at most 128 atoms): from 62 s (1 face) to 7.2 min (14 faces) on 16 vCPUs, summing to 12 min.", "r²SCAN relaxation in a fixed cell, 6 runs (cell with vacuum): from 18 s (24 atoms, 15 k-points, 5 steps) to 97 s (108 atoms, 6 k-points, 6 steps) on 16 vCPUs (Intel Xeon), summing to 4.6 min.", "r²SCAN single point, 8 runs (cell with vacuum): from 8 s (36 atoms, 9 k-points) to 52 s (108 atoms, 6 k-points) on 16 vCPUs, summing to 3.4 min.", "r²SCAN single point, 8 runs: from 16 s (12 atoms, 78 k-points) to 41 s (72 atoms, 2 k-points, cell with vacuum) on 4 vCPUs (Intel Xeon), summing to 3.2 min.", "r²SCAN single point with band energies, 3 runs (cell with vacuum): from 39 s (36 atoms, 18 k-points, bands at 26 k-points) to 1.7 min (60 atoms, 9 k-points, bands at 20 k-points) on 16 vCPUs, summing to 3.9 min.", "r²SCAN single point with band energies, 2 runs (12 atoms, bands at 1 k-point): 11 s (36 k-points) and 14 s (60 k-points) on 4 vCPUs (Intel Xeon).", "HSE06 single point with band energies (12 atoms, 36 k-points, bands at 1 k-point): 13 s on 16 vCPUs (Intel Xeon).", "HSE06 single point, 3 runs (cell with vacuum): from 37 s (36 atoms, 4 k-points) to 54 s (72 atoms, 2 k-points) on 16 vCPUs (Intel Xeon), summing to 2.3 min.", "Together these used 7.2 vCPU-hours.", "These runs were for 4 cuts of its faces together."]}}